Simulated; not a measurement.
{"formula": "RhPtAgIn", "space_group": "F-43m", "property": "optical response and colour of a metal", "method": {"name": "r²SCAN", "program": "dft", "known_error": "In our tests on 21 metals, its reflectance near 633 nm missed the measured one by 4 percentage points in the median, but by 19 to 28 in copper, TiN and AuAl₂, and in an earlier test by 38 in VN."}, "notes": ["The spectrum is that of independent particles, without local fields or spin–orbit coupling. The free electrons' damping isn't calculated, but taken as 0.1 eV. The transitions between bands are smeared by 0.1 eV, and their lifetimes, which would smooth peaks and dips, are left out.", "A reflectance is a flat surface's at normal incidence, and the colour is that of its mirror reflection in daylight. They and ε are means over polarisations. The film is free-standing and has that mean ε, and the sunlight is AM1.5G. The sphere is far smaller than the wavelength, and a value for a range is a mean over photon energy.", "r²SCAN puts the filled d bands of Ag too high, so any transitions from them begin too low, in a true metal by some tenths of an eV.", "The lowest plasmon is taken as the first energy at which ε₁ rises through zero with an ε₂ under 2, or under 5 if that zero is sharp."], "structure": {"cell": {"a": 6.391}, "sites": [["Rh", "4a", 0, 0, 0], ["Pt", "4b", 0.5, 0.5, 0.5], ["Ag", "4c", 0.25, 0.25, 0.25], ["In", "4d", 0.75, 0.75, 0.75]], "relaxed_in": "r²SCAN", "starting_structure": "a calculated one from the Alexandria database"}, "values": {"unscreened_plasma_energy_of_free_electrons_eV": 5.22, "lowest_plasmon_eV": null, "interband_onset_eV": null, "reflectance_percent": {"450 nm": 53, "550 nm": 53, "633 nm": 55, "650 nm": 56}, "permittivity_at_633_nm": {"ε1": -2.7, "ε2": 18}, "interband_ε2": {"0.5 eV": 16, "0.75 eV": 27, "1 eV": 37, "1.25 eV": 26, "1.5 eV": 21, "2 eV": 17, "3 eV": 11, "5 eV": 5.8}, "plasmonic_quality_−ε1/ε2_at_633_nm": 0.16, "colour_CIELAB": {"L*": 78, "a*": 0, "b*": 1, "C*": 1}, "sunlight_absorbed_by_an_opaque_piece_percent": 41, "daylight_through_a_10_nm_film_percent": 26, "absorption_of_a_small_sphere_in_water_um2_per_um3": {"400 to 700 nm": 18, "700 to 1350 nm": 5.5}, "mean_interband_ε2_from_800_to_2500_nm": 27}, "ground_state": {"method": "r²SCAN", "program": "dft", "energy_above_hull_meV_per_atom": 72, "magnetic_order": "none"}, "notes_on_the_results": {"notes": ["The mean ε₁ first rises through zero at 4.15 eV, but with an ε₂ of 6.8 that is too damped to count as a plasmon. The mean ε has no plasmon up to 24 eV.", "Up to 8 eV, the mean ε₂ of the transitions between bands has local peaks of 37 at 1.0 eV, 8.8 at 4.6 eV and 6.6 at 6.7 eV. It is already over 1 at 0.3 eV, the lowest energy that is looked at, so no onset is given.", "The absorption of a small sphere of it in water has no strong, clear peak between 0.5 and 5 eV, but rises to 74 μm² per μm³ by 5 eV. The sphere's plasmon needs ε₁ near −3.5 and a small ε₂."]}, "run_times": {"this_property": ["r²SCAN single point with independent-particle optics (4 atoms, 1,024 k-points, 66 bands, k·p interpolation between the k-points): 50 s on 4 vCPUs (Intel Xeon)."]}}